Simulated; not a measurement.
{"formula": "Cs2RbGe2Br7", "space_group": "C2/m", "property": "electric field gradients and quadrupole couplings", "method": {"name": "r²SCAN+rVV10", "program": "dft", "known_error": "In our tests on 74 crystals, 83 quadrupole couplings of various elements lay typically 10% from the measured ones, and within 25% four times in five, though small ones can be far off."}, "notes": ["The gradients are for atoms at rest. Vzz is the tensor's principal value of largest size. A coupling is the size of eQVzz/h, for the isotope's tabulated quadrupole moment Q (Stone, IAEA, INDC(NDS)-0833, 2021). A site's number counts its element's sites in the structure's order.", "The remaining notes are on the crystal's structure and ground state.", "The gap of a halide in r²SCAN+rVV10 is typically 25 to 35% too narrow, by our tests."], "caution": "Some of these results are doubtful; see the notes after them.", "structure": {"cell": {"a": 7.816, "b": 7.761, "c": 14.751, "beta": 104.49}, "sites": [["Cs", "4i", 0.179, 0, 0.3608], ["Rb", "2a", 0, 0, 0], ["Ge", "4i", 0.388, 0, 0.8049], ["Br", "2b", 0, 0.5, 0], ["Br", "4i", 0.3012, 0, 0.611], ["Br", "8j", 0.1673, 0.2425, 0.8144]], "relaxed_in": "r²SCAN+rVV10", "starting_structure": "a calculated one from the Alexandria database"}, "values": {"sites": {"Cs": {"Vzz_1e21_V_per_m2": -1.61, "asymmetry": 0.27, "isotope": "133Cs", "quadrupole_coupling_size_MHz": 0.133, "highest_NQR_line_MHz": 0.028}, "Rb": {"Vzz_1e21_V_per_m2": 0.57, "asymmetry": 0.27, "isotope": "87Rb", "quadrupole_coupling_size_MHz": 1.82, "highest_NQR_line_MHz": 0.923}, "Ge": {"Vzz_1e21_V_per_m2": -2.05, "asymmetry": 0.99, "isotope": "73Ge", "quadrupole_coupling_size_MHz": 9.69, "highest_NQR_line_MHz": 1.48}, "Br1": {"Vzz_1e21_V_per_m2": 25.9, "asymmetry": 0.01, "Vzz_axis": "towards a neighbouring Ge", "isotope": "79Br", "quadrupole_coupling_size_MHz": 193, "highest_NQR_line_MHz": 96.5}, "Br2": {"Vzz_1e21_V_per_m2": 15.6, "asymmetry": 0.0, "Vzz_axis": "towards a neighbouring Ge", "isotope": "79Br", "quadrupole_coupling_size_MHz": 116, "highest_NQR_line_MHz": 58.2}, "Br3": {"Vzz_1e21_V_per_m2": 28.7, "asymmetry": 0.07, "Vzz_axis": "towards a neighbouring Ge", "isotope": "79Br", "quadrupole_coupling_size_MHz": 214, "highest_NQR_line_MHz": 107}}}, "ground_state": {"method": "r²SCAN+rVV10", "program": "dft", "energy_above_hull_meV_per_atom": 22, "magnetic_order": "none"}, "notes_on_the_results": {"notes": ["By Löwdin's projections, Br1's p orbital along the axis of Vzz holds 1.61 electrons, and the two across it 1.93 each on average; Br2's p orbital along the axis of Vzz holds 1.68 electrons, and the two across it 1.86 each on average; Br3's p orbital along the axis of Vzz holds 1.57 electrons, and the two across it 1.89 each on average. These counts move charge from anions to cations, so they compare only between sites with like neighbours, and to about 0.03 electron. In our tests such counts followed large changes of a gradient, but not always those of about 10%.", "Where the asymmetry is near 1, Vzz's sign and axis say little."]}, "run_times": {"this_property": ["r²SCAN+rVV10 single point with electric field gradients (12 atoms, 96 k-points): 15 s on 16 vCPUs (Intel Xeon).", "r²SCAN+rVV10 single point (12 atoms, 96 k-points): 11 s on 16 vCPUs (Intel Xeon).", "Together these used 6.9 vCPU-minutes."]}}